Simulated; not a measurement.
{"formula": "In6WO12", "space_group": "R-3", "property": "barrier to an ion's migration", "of": {"ion": "In", "charge": 3, "mechanism": "vacancy", "path": "the easiest"}, "method": {"name": "r²SCAN in a supercell, on paths from nudged elastic bands in the learned potential PET-MAD", "program": "The DFT code, with UPET 0.3.1 and ASE 3.30 for the paths", "known_error": "Ions with a charge of over 2, whose supercells err more, weren't tested against measurements, but plain r²SCAN missed 15 measured barriers of other vacancies by 0.12 eV on average."}, "notes": ["Within one search, any second potential only recalculates the energies, with no atom moved, and its figures aren't given here.", "The values leave out spin–orbit coupling.", "The remaining notes are on the crystal's structure and ground state.", "The gap in r²SCAN is typically 20 to 30% too narrow, by our tests."], "values": {"barrier_eV": null}, "structure": {"cell": {"a": 9.517, "c": 8.951}, "sites": [["In", "18f", 0.0331, 0.2492, 0.6442], ["W", "3a", 0, 0, 0], ["O", "18f", 0.0167, 0.1766, 0.8813], ["O", "18f", 0.0193, 0.2186, 0.3945]], "relaxed_in": "r²SCAN", "starting_structure": "a measured one from the Crystallography Open Database"}, "ground_state": {"method": "r²SCAN", "program": "dft", "energy_above_hull_meV_per_atom": 7, "magnetic_order": "none"}, "notes_on_the_results": {"notes": ["No barrier is given, since with the charge of In as a simple ion, the supercell of one of the vacancy's forms has a filled level that is no lower than the bottom of the crystal's conduction band, so the vacancy wouldn't keep that charge in r²SCAN.", "The search ran in the learned potential PET-MAD, in a supercell of 57 atoms that repeats every 9.0 Å, with the crystal's lattice held. The vacancy is made by removing In³⁺, against a uniform background charge. A real vacancy may take a lower charge than that.", "As the potential relaxes it in this supercell, without DFT, the vacancy can rest in several forms. The lowest turned up only along one of the paths, and is on a single site. Another, which is 1.10 eV higher, is on a single site. In r²SCAN, the plain vacancy is the lowest, and the form that turned up along a path is 5.83 eV higher.", "Energies are counted from the vacancy's lowest form, and the potential's values, in the same supercell, are in brackets. Those values and all of the potential's other figures below come from structures that the potential relaxed and DFT didn't. The potential's figures are counted from its own lowest form, which it puts 1.10 eV below the one that is lowest in r²SCAN. The hops calculated in r²SCAN are one of 3.86 Å in the ab plane, with its saddle at 1.82 eV (2.71); one of 3.33 Å, at 7.98 eV (1.89).", "The potential's own energies, on structures that it relaxed and DFT didn't, give 2.71 eV in this supercell. DFT has no energy for the saddle that limits the path, so none of its figures counts as a value.", "The potential's own figures are also in doubt, since the vacancy's forms shift against each other by 1.10 eV between supercells of 57 and 171 atoms."]}, "run_times": {"this_property": ["The learned potential PET-MAD, relaxations and nudged elastic bands for a vacancy's hops, then single points of the smaller cell in PET-OMat (56 atoms, at least 6 paths, minima and saddles relaxed again with 170 atoms): 16 min on 16 vCPUs (AMD EPYC).", "The learned potential PET-MAD, finite-difference Hessian to precondition DFT's steps, 4 runs (56 atoms): 40 to 42 s each on 4 vCPUs (Intel Xeon), summing to 2.8 min.", "r²SCAN single point, 15 runs (56 atoms, 1 k-point, charged cell): 12 to 20 s each on 4 vCPUs (AMD EPYC), summing to 4.2 min.", "Together these used 4.8 vCPU-hours."]}}